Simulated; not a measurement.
{"fragment": "Al(CH3)2Cl", "formula": "AlC2H6Cl", "covered_by": "Br*, 12 in the cell, or 8.6 a nm²", "face": "Al₃Ti(110)", "about": "Part of a network of reactions for the thermal atomic layer deposition of Al3Ti on itself. The slab was cut from the crystal at rev-vdW-DF2's lattice (a = 3.833, c = 8.610 Å), and is 8.1 Å thick, with its lowest 57% of atoms held and Al outermost. In rev-vdW-DF2 it had the lowest surface energy of 23 endings of 9 low-index faces that aren't polar, each in its smallest cell, at chemical potentials midway between those of the film's equilibria with its two neighbouring solids. In rev-vdW-DF2's tests of this slab with Cl, CO and an adatom, a finer k-mesh than the energies' moved an energy of adsorption by up to 0.03 eV (1.9%), a wider cell (where the site was the same) by 0.007 eV (0.5%), and more held layers by 0.07 eV (4.5%), where the percentages are of those energies' mean size.", "method": "Plane-wave PAW DFT in our DFT code. rev-vdW-DF2 made the structures and vibrations, from starts that learned potentials proposed, and r²SCAN+rVV10, optB88-vdW and RPBE are single points on those structures. optB88-vdW is close kin to rev-vdW-DF2, so their agreement shows little. RPBE has no dispersion, so it binds large fragments too weakly, to the slab and to each other. A star marks what is adsorbed. Energies are electronic, with no zero-point energy unless they say so. PET-MAD ran with D3 dispersion. The slab is Al66Ti18, with its lowest 48 atoms held, in a cell of 1.40 nm² by 30 Å, with a dipole correction. Its k-mesh is 2×2 shifted for structures and 3×3 shifted for energies, which are extrapolated from a Gaussian smearing of 0.2 eV. Each energy had a search for lower electronic states. rev-vdW-DF2's also tested for a magnet, and the other methods have spin only where it found one. In a bond or a structure the slab's atoms are marked (s) and the layer's (l), and z is from the slab's highest atom under the layer alone. Atoms count as bonded within 1.22 times the sum of their covalent radii plus 0.1 Å, and hollows of different stacking aren't told apart. Wavenumbers are with the slab held still, so by the reduced mass the stretch of a bond to one of its atoms is too low, by up to about half where that atom is much the lighter. The layer is held still too, so the stretch of a heavy atom's bond to one of its light atoms can be several times too low. The layer's copies are spectators, and whatever the equation names is added to them. Every structure has that same count, which stay whole on the slab but are arranged anew, and its energy is taken against the layer alone, as its own search arranged it, which needn't be the lowest way. What is added can squeeze the spectators into the rest of a small cell, which can cost more than on a wide face at this coverage. Only a metal atom that is added, bare or in a complex, may bond to spectators, and not if one of its ligands is their like. Any other bond to one counts as another species, and so as another step. Whether such a layer would form, or last at a process's temperature, isn't tested here.", "the_layer_alone_in_rev-vdW-DF2": {"copies_by_their_bonds": {"Br to 2 Al and 1 Ti": 5, "Br to 1 Al": 4, "Br to 2 Al": 3}, "it_rebuilds_the_face": "It moves atoms of the slab by up to about 1.6 Å."}, "known_errors": ["Against 9 binding energies of H, O and small molecules on Ru, Rh and Ir, derived from measurements, the mean absolute error was 0.33 eV (29% of the mean size) in rev-vdW-DF2, 0.49 (43%) in r²SCAN+rVV10, 0.33 (29%) in optB88-vdW and 0.29 (25%) in RPBE. In rev-vdW-DF2, all of them were too strong. RPBE's error is mostly that of NH₃ and two alkanes, which it binds too weakly or not at all. In rev-vdW-DF2, 7 differences between them of over 0.2 eV (0.61 on average) were 25% off, and 100% had the right sign. So rev-vdW-DF2 missed our pass mark (0.2 eV and 25%, with differences under 50% off and 85% right in sign). Trends between faces are barely tested. No measured case had a halogen, a precursor or a large ligand, or was on Mo or a compound.", "In all 26 whole reactions that were checked against tabulated enthalpies (of metal halides, carbonyls and RuO₄), all four methods put the way from the gaseous precursor to the film too far uphill, by a mean 1.6 to 1.9 eV a molecule (47% to 57% of the mean size). Their spread doesn't show this error, and how it's shared among the steps is unknown.", "That check is of clean faces. Among spectators only two values were checked, water's binding among O on Ru and CO's barrier to burning among O on Rh (with 0.44 of a layer, against the measured 0.5), and the mean absolute error was 0.18 eV (20% of the mean size) in rev-vdW-DF2, 0.33 (37%) in r²SCAN+rVV10, 0.18 (21%) in optB88-vdW and 0.27 (30%) in RPBE. These are too few for a pass.", "A lower arrangement may exist. A fragment that is no step's reactant has seldom had such a start.", "Of 161 random states and tops on covered faces, a search twice as long from another seed found one lower by over 0.1 eV for 29 (18%), by 1.12 eV at most, and only a higher one for 25. It found one for 1 of the 2 that had none.", "In 14 random cases with no spin in the narrower cells, VASP's r²SCAN+rVV10 gave the saddles' heights over their two ends within 0.008 eV of this program's on average (1.0% of their mean size), and 0.04 eV at worst."], "search": "The learned potential PET-MAD relaxed 112 starts, and then 96 changes to the lowest. The starts brought the free molecule down onto the layer or into a hole in it, or took its poses from the clean face, so a lower form may lie behind a barrier. Some were set aside, as one of the slab's atoms left its site (27 starts); a spectator rose out of contact with the slab (8 starts); two spectators came within bonding distance (2 starts). Another learned potential relaxed the lowest again. DFT relaxed 2 of the proposed structures.", "reaction": "Al(CH3)2Cl(g) → Al(CH3)2Cl*", "its_energy_eV": {"covered": {"r²SCAN+rVV10": -0.29, "optB88-vdW": -0.4, "RPBE": 0.36, "signs": "differ, but only by RPBE's"}, "clean": {"rev-vdW-DF2": -1.05, "r²SCAN+rVV10": -1.09, "optB88-vdW": -1.03, "RPBE": -0.18}}, "rise_from_the_clean_face_eV": {"r²SCAN+rVV10": 0.8, "optB88-vdW": 0.63, "RPBE": 0.54, "signs": "agree"}, "in_rev-vdW-DF2": {"bonded": "it lies clear of the slab; Al to a spectator's Br", "bonded_on_the_clean_face": "Al to 4 Al and 1 Ti; Cl to 2 Al", "bonds_to_the_slab_Å": "none, and the nearest contact is 4.53 Å", "own_bonds_Å": {"Al1–C2": 1.96, "Al1–C6": 1.95, "Al1–Cl10": 2.16}, "bader_charge_e": -0.01, "bader_charges_e": {"Al1": 2.27, "C2": -0.72, "C6": -0.72, "Cl10": -0.83}, "work_function_eV": {"the_layer_alone": 5.34, "with_it": 5.54}, "wavenumbers_cm-1": "18 31 41 70 85 91 96 114 159 162 176 410 575 585 619 675 697 719 1185 1188 1397 1399 1403 1407 2928 2932 2997 3000 3008 3013", "to_the_nearest_spectators_Å": ["Al1–Br(l) 2.81", "H5–Br(l) 3.29", "Cl10–Br(l) 3.48"], "structure_Å": "Al1 0.00 0.00 4.28; C2 -1.75 0.77 4.72; H3 -1.71 1.87 4.81; H4 -2.11 0.38 5.68; H5 -2.51 0.52 3.96; C6 1.73 0.58 5.00; H7 2.57 0.21 4.39; H8 1.87 0.18 6.02; H9 1.80 1.67 5.06; Cl10 -0.07 -2.03 3.55; Br(l) 0.10 1.46 1.88; Br(l) -3.59 -0.84 1.16; Br(l) -0.12 -1.68 0.09"}, "notes": ["Al(CH3)2Cl* is bound differently on the clean face (Al to 4 Al and 1 Ti; Cl to 2 Al), so the two faces' values are of unlike states."], "doubts": ["Some of these results are doubtful; see the notes after them."], "notes_on_the_results": {"doubts": ["Al(CH3)2Cl*, with the layer, moves an atom of the slab by about 1.82 Å, so it doesn't simply lie on the face as that was cut.", "In rev-vdW-DF2 3 of 4 starts of Al(CH3)2Cl* on the clean face didn't stay as they were. The lowest of those became Al(CH3)Cl* + CH3*, 0.35 eV below the given state, which may be short-lived."]}, "run_times": ["a search for a fragment's layers with the learned potential PET-MAD (102 atoms): 3,345 s on 16 vCPUs (AMD EPYC).", "anneals by molecular dynamics, and relaxations with a learned potential, and not DFT (96 atoms): 150 s on one shared H100.", "relaxations with a learned potential, and not DFT, 2 runs (96 to 106 atoms): 1 s each on one shared H100.", "rev-vdW-DF2 relaxation of a slab in our DFT code, 7 runs (96 to 106 atoms): 72 to 392 s each on 16 vCPUs (AMD EPYC, Intel Xeon).", "rev-vdW-DF2 single point on a slab in our DFT code, with a search for lower electronic states, 6 runs (96 to 106 atoms): 20 to 525 s each on 16 vCPUs (AMD EPYC, Intel Xeon).", "a search for a fragment's poses with the learned potential PET-MAD (94 atoms): 1,115 s on 16 vCPUs (Intel Xeon).", "a search for a fragment's poses among spectators with the learned potential PET-MAD (106 atoms): 1,126 s on 16 vCPUs (Intel Xeon).", "r²SCAN+rVV10 single point on a slab in our DFT code, with a search for lower electronic states, 3 runs (96 to 106 atoms): 219 to 332 s each on 16 vCPUs (Intel Xeon).", "optB88-vdW single point on a slab in our DFT code, with a search for lower electronic states, 3 runs (96 to 106 atoms): 48 to 104 s each on 16 vCPUs (AMD EPYC, Intel Xeon).", "RPBE single point on a slab in our DFT code, with a search for lower electronic states, 3 runs (96 to 106 atoms): 33 to 53 s each on 16 vCPUs (AMD EPYC).", "rev-vdW-DF2 force constants of an adsorbate by finite differences in our DFT code, 2 runs (106 atoms): 441 to 689 s each on 16 vCPUs (AMD EPYC, Intel Xeon)."]}